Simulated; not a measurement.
{"material": "Pt₃Pb on GaP(001)", "family": "metallic compounds on III–V and II–VI semiconductors", "design": {"semiconductor": "GaP", "face": "(001)", "contact": "Pt3Pb"}, "name": "Pt₃Pb on GaP(001)", "semiconductor": "GaP", "semiconductor_face": "(001)", "contact": "Pt3Pb", "contact_structure": "relaxed from COD 1523554", "contact_space_group": "Pm-3m", "spin": "none, so any magnetic order is left out", "terminating_element": null, "segregated_element": null, "method": "Periodic cells of alternating semiconductor and contact, each with two interfaces and its own orientation of the contact, which takes the strain. The learned potential PET-MAD chose each cell's endings and arrangement. Our DFT code then relaxed all but the semiconductor's middle in r²SCAN (PAW, 480 eV). A barrier joins r²SCAN's Fermi level to the bulk's HSE06 band edges through the electrostatic potential in that middle, with spin–orbit coupling in the valence edge. It and the interface energy are means of the cell's two interfaces. The interface energy is against the bulk semiconductor and the strained contact, whose strain energy is the learned potential's, at the chemical potentials given, which are in the middle of any range that is left free, and against the pure element for any added atoms. That with no reservoir has each cell at the potentials that favour it least, of those that the two crystals allow. A relaxation has settled once its forces are under 0.12 eV/Å and the next step promises under 0.03 eV, or once they are under 0.35 eV/Å and two steps have gained under 0.03 eV.", "check_against_measurements": {"summary": "This method failed its comparison with measurements on such contacts. Against 47 published barriers of cleanly laid contacts on III–V crystals, nearly all pure metals and two on an antimony-covered face, it was 0.30 eV off (root mean square), and 0.19 eV too low on average. The difference between two contacts on one crystal was 0.22 eV off, which is worse than the 0.17 eV of predicting none, though the difference between two semiconductors under one metal did beat that. These compounds, the ordered alloys and interface energies are unchecked. So these values are this method's, and aren't known to be a real contact's.", "properties": {}}, "notes": ["every interface is clean and at 0 K; the search lets the outer 3 to 4 Å of each crystal mix, which for a reactive metal can take up most or all of the contact, as that may be only 11 Å thick", "the search is short and can miss the lowest arrangement, and the barriers have no image lowering or band bending", "the k-mesh is shifted to leave out the zone's centre, so states at a band's very edge aren't sampled; a negative barrier means that the Fermi level lies in the band, and its size is rough", "VASP supplied the band edges' small steps from the k-mesh to the true extrema, and the spin–orbit shift"], "caution": "Some of these results are doubtful; see the notes after them.", "electron_barrier_eV": 1.49, "hole_barrier_eV": 0.74, "hse06_band_gap_eV": 2.23, "interface_energy_J_per_m2": -0.44, "interface_energy_with_no_reservoir_J_per_m2": -0.19, "values_are": "means over the cells", "cells_without_a_result": 0, "barrier_standard_error_eV": 0.1, "barrier_standard_error_is": "from the difference between a cell's two interfaces", "chemical_potentials_against_the_elements_eV": {"Ga": -0.53, "P": -0.53, "Pt": -0.08, "Pb": -0.24}, "cells": [{"contact_face": "(100)", "contact_strains_percent": [-5.9, -5.9], "area_angstrom2": 59.4, "formula": "Ga37P39Pb12Pt44", "electron_barrier_eV": 1.54, "hole_barrier_eV": 0.7, "interface_energy_J_per_m2": -0.99, "rough_electron_barriers_at_the_semiconductors_upper_and_lower_faces_from_the_field_in_its_middle_eV": [1.38, 1.69], "k_mesh": [4, 4, 1], "largest_force_eV_per_angstrom": 0.186, "relaxation_settled": true, "thickest_mixed_layer_angstrom": 4.1, "contact_atoms": 56, "contact_atoms_over_3.6_angstrom_from_the_semiconductors": 28, "structure_from_the_learned_potential": {"lattice_angstrom": [[7.707, 0.0, 0.0], [0.0, 7.707, 0.0], [1.939, -0.072, 42.719]], "species": ["Pt", "Pt", "Pb", "Pb", "Pb", "Pb", "Pt", "P", "Pt", "Ga", "Pt", "Pt", "Pt", "P", "Pt", "Ga", "Pt", "P", "Ga", "Ga", "Pt", "Pt", "Pt", "Ga", "P", "P", "P", "P", "Ga", "Ga", "Ga", "Ga", "P", "P", "P", "P", "Ga", "Ga", "Ga", "Ga", "P", "P", "P", "P", "Ga", "Ga", "Ga", "Ga", "P", "P", "P", "P", "Ga", "Ga", "Ga", "Ga", "P", "P", "P", "P", "Ga", "Ga", "Ga", "Ga", "P", "P", "P", "P", "Ga", "Ga", "Ga", "Ga", "P", "P", "P", "P", "Ga", "Ga", "Ga", "Ga", "P", "P", "P", "P", "Ga", "Ga", "Pt", "Ga", "Pt", "Ga", "P", "Pt", "P", "Pt", "Pt", "Pt", "Pt", "Pt", "Pt", "Pt", "P", "P", "Pb", "Pt", "Pb", "Pb", "Pb", "Pt", "Pt", "Pt", "Pt", "Pt", "Pt", "Pt", "Pt", "Pt", "Pt", "Pt", "Pt", "Pt", "Pb", "Pb", "Pb", "Pb", "Pt", "Pt", "Pt", "Pt", "Pt", "Pt", "Pt", "Pt"], "cartesian_positions_angstrom": [[7.421, 5.59, -17.92], [7.457, 1.784, -17.913], [1.903, 3.648, -17.75], [5.288, 3.632, -17.76], [1.962, 7.566, -17.681], [5.251, 7.576, -17.675], [7.483, 7.556, -15.752], [7.443, 5.287, -15.676], [3.603, 3.437, -15.52], [7.443, 2.425, -15.521], [5.914, 4.22, -14.316], [1.294, 4.239, -14.351], [1.426, 1.463, -13.89], [3.595, 5.075, -13.785], [5.921, 1.472, -13.722], [6.024, 6.672, -13.713], [3.629, 7.425, -13.66], [3.646, 2.108, -13.574], [1.209, 6.709, -13.566], [7.645, 2.706, -12.287], [7.462, 5.121, -12.235], [3.893, 3.738, -11.88], [7.155, 0.03, -11.543], [4.459, 7.663, -11.283], [3.937, 5.568, -10.335], [3.897, 2.01, -10.268], [7.678, 5.968, -10.168], [7.638, 1.8, -10.131], [2.005, 5.798, -8.96], [1.964, 1.893, -8.92], [5.755, 5.728, -8.824], [5.724, 1.993, -8.796], [1.924, 3.855, -7.56], [1.954, 7.691, -7.518], [5.757, -0.001, -7.497], [5.787, 3.865, -7.414], [3.823, 3.859, -6.134], [3.855, -0.001, -6.127], [0.036, 3.856, -6.13], [0.003, -0.004, -6.162], [3.854, 5.781, -4.769], [3.854, 1.927, -4.769], [0.0, 5.781, -4.769], [0.0, 1.927, -4.769], [5.781, 1.927, -3.406], [5.781, 5.781, -3.406], [1.927, 1.927, -3.406], [1.927, 5.781, -3.406], [5.781, 3.854, -2.044], [5.781, 0.0, -2.044], [1.927, 3.854, -2.044], [1.927, 0.0, -2.044], [0.0, 0.0, -0.681], [0.0, 3.854, -0.681], [3.854, 0.0, -0.681], [3.854, 3.854, -0.681], [0.0, 1.927, 0.681], [0.0, 5.781, 0.681], [3.854, 1.927, 0.681], [3.854, 5.781, 0.681], [1.927, 5.781, 2.044], [1.927, 1.927, 2.044], [5.781, 5.781, 2.044], [5.781, 1.927, 2.044], [1.927, 0.0, 3.406], [1.927, 3.854, 3.406], [5.781, 0.0, 3.406], [5.781, 3.854, 3.406], [3.854, 3.854, 4.769], [3.854, 0.0, 4.769], [7.708, 3.854, 4.769], [7.708, 0.0, 4.769], [3.828, 5.765, 6.104], [3.862, 1.946, 6.173], [7.689, 5.77, 6.146], [7.736, 1.933, 6.102], [5.723, 5.711, 7.483], [5.857, 2.02, 7.488], [1.933, 5.757, 7.501], [1.894, 1.968, 7.537], [5.754, 0.006, 8.728], [1.975, 7.701, 8.794], [1.863, 3.88, 8.936], [5.879, 3.869, 8.975], [3.946, 0.314, 10.141], [3.866, 3.464, 10.209], [0.028, 4.37, 10.417], [6.934, 7.157, 10.614], [1.543, 7.494, 11.062], [0.988, 2.254, 11.381], [1.657, 5.198, 12.028], [3.486, 1.771, 12.095], [6.17, 4.988, 12.156], [5.115, 7.057, 12.371], [3.874, 4.522, 12.477], [7.386, 0.728, 12.996], [2.63, 6.916, 13.489], [0.105, 5.786, 13.723], [1.566, 3.431, 13.701], [6.214, 3.414, 13.809], [5.257, 1.353, 13.759], [1.687, 1.184, 14.084], [3.71, 3.894, 15.782], [5.402, 1.656, 16.075], [3.581, 7.178, 16.073], [7.431, 7.292, 16.091], [7.56, 3.868, 16.151], [1.766, 1.798, 16.285], [3.641, 1.706, 18.309], [3.579, 5.467, 18.254], [7.426, 1.661, 18.234], [7.501, 5.54, 18.334], [5.501, 7.42, 18.172], [5.542, 3.624, 18.162], [1.706, 7.478, 18.229], [1.686, 3.59, 18.392], [5.554, 1.663, 20.409], [5.528, 5.534, 20.384], [1.689, 1.671, 20.606], [1.7, 5.526, 20.62], [3.596, 7.452, 20.479], [3.623, 3.595, 20.545], [7.49, 7.454, 20.488], [7.465, 3.598, 20.528], [3.648, 1.646, 22.788], [3.665, 5.542, 22.849], [7.439, 1.643, 22.78], [7.413, 5.547, 22.808], [5.536, 7.449, 22.611], [5.543, 3.595, 22.649], [1.691, 7.444, 22.803], [1.685, 3.611, 22.78]]}, "structure_relaxed_in_r2scan": {"lattice_angstrom": [[7.707, 0.0, 0.0], [0.0, 7.707, 0.0], [1.847, -0.057, 42.918]], "species": ["Pt", "Pt", "Pb", "Pb", "Pb", "Pb", "Pt", "P", "Pt", "Ga", "Pt", "Pt", "Pt", "P", "Pt", "Ga", "Pt", "P", "Ga", "Ga", "Pt", "Pt", "Pt", "Ga", "P", "P", "P", "P", "Ga", "Ga", "Ga", "Ga", "P", "P", "P", "P", "Ga", "Ga", "Ga", "Ga", "P", "P", "P", "P", "Ga", "Ga", "Ga", "Ga", "P", "P", "P", "P", "Ga", "Ga", "Ga", "Ga", "P", "P", "P", "P", "Ga", "Ga", "Ga", "Ga", "P", "P", "P", "P", "Ga", "Ga", "Ga", "Ga", "P", "P", "P", "P", "Ga", "Ga", "Ga", "Ga", "P", "P", "P", "P", "Ga", "Ga", "Pt", "Ga", "Pt", "Ga", "P", "Pt", "P", "Pt", "Pt", "Pt", "Pt", "Pt", "Pt", "Pt", "P", "P", "Pb", "Pt", "Pb", "Pb", "Pb", "Pt", "Pt", "Pt", "Pt", "Pt", "Pt", "Pt", "Pt", "Pt", "Pt", "Pt", "Pt", "Pt", "Pb", "Pb", "Pb", "Pb", "Pt", "Pt", "Pt", "Pt", "Pt", "Pt", "Pt", "Pt"], "cartesian_positions_angstrom": [[7.592, 5.633, -17.906], [7.473, 1.865, -17.92], [1.945, 3.69, -17.82], [5.266, 3.643, -17.746], [1.996, 7.592, -17.799], [5.211, 7.69, -17.674], [7.455, 7.619, -15.865], [7.577, 5.357, -15.675], [3.57, 3.614, -15.592], [7.43, 2.455, -15.518], [5.932, 4.368, -14.459], [1.285, 4.244, -14.298], [1.312, 1.477, -13.817], [3.623, 5.143, -13.776], [5.867, 1.627, -13.683], [6.034, 6.845, -13.797], [3.604, 7.499, -13.65], [3.535, 2.182, -13.667], [1.197, 6.695, -13.497], [7.66, 2.778, -12.156], [7.279, 5.156, -12.257], [3.88, 3.746, -11.926], [7.14, 0.077, -11.585], [4.47, 7.663, -11.311], [3.94, 5.572, -10.353], [3.906, 2.012, -10.291], [7.659, 5.998, -10.203], [7.661, 1.787, -10.07], [2.009, 5.798, -8.987], [1.997, 1.876, -8.904], [5.747, 5.734, -8.833], [5.719, 1.981, -8.792], [1.921, 3.858, -7.576], [1.964, 7.674, -7.521], [5.753, -0.006, -7.496], [5.786, 3.867, -7.426], [3.82, 3.861, -6.141], [3.856, -0.006, -6.121], [0.034, 3.855, -6.134], [0.004, -0.006, -6.162], [3.854, 5.781, -4.769], [3.854, 1.927, -4.769], [0.0, 5.781, -4.769], [0.0, 1.927, -4.769], [5.781, 1.927, -3.406], [5.781, 5.781, -3.406], [1.927, 1.927, -3.406], [1.927, 5.781, -3.406], [5.781, 3.854, -2.044], [5.781, 0.0, -2.044], [1.927, 3.854, -2.044], [1.927, 0.0, -2.044], [0.0, 0.0, -0.681], [0.0, 3.854, -0.681], [3.854, 0.0, -0.681], [3.854, 3.854, -0.681], [0.0, 1.927, 0.681], [0.0, 5.781, 0.681], [3.854, 1.927, 0.681], [3.854, 5.781, 0.681], [1.927, 5.781, 2.044], [1.927, 1.927, 2.044], [5.781, 5.781, 2.044], [5.781, 1.927, 2.044], [1.927, 0.0, 3.406], [1.927, 3.854, 3.406], [5.781, 0.0, 3.406], [5.781, 3.854, 3.406], [3.854, 3.854, 4.769], [3.854, 0.0, 4.769], [7.708, 3.854, 4.769], [7.708, 0.0, 4.769], [3.839, 5.762, 6.122], [3.864, 1.95, 6.171], [7.694, 5.766, 6.142], [7.743, 1.933, 6.113], [5.746, 5.691, 7.492], [5.854, 2.05, 7.48], [1.922, 5.727, 7.495], [1.909, 1.973, 7.541], [5.785, 0.02, 8.704], [2.026, 7.677, 8.782], [1.873, 3.864, 8.955], [5.911, 3.87, 8.997], [3.992, 0.314, 10.139], [3.886, 3.515, 10.223], [0.068, 4.313, 10.485], [6.998, 7.36, 10.601], [1.636, 7.45, 11.044], [1.108, 2.258, 11.538], [1.653, 5.217, 12.045], [3.628, 1.799, 12.103], [6.208, 5.012, 12.214], [5.141, 7.074, 12.314], [3.86, 4.594, 12.432], [7.464, 0.628, 12.979], [2.58, 7.021, 13.508], [0.166, 5.71, 13.82], [1.739, 3.414, 13.794], [5.991, 3.622, 14.025], [5.459, 1.426, 13.737], [1.582, 1.208, 14.26], [3.708, 3.868, 15.871], [5.461, 1.663, 16.062], [3.604, 7.252, 16.029], [7.455, 7.255, 16.205], [7.589, 3.81, 16.279], [1.81, 1.765, 16.453], [3.693, 1.728, 18.405], [3.462, 5.491, 18.082], [7.414, 1.664, 18.27], [7.46, 5.527, 18.468], [5.457, 7.428, 18.145], [5.499, 3.651, 18.238], [1.696, 7.508, 18.454], [1.662, 3.572, 18.616], [5.805, 1.707, 20.442], [5.16, 5.642, 20.243], [1.3, 1.756, 20.829], [1.93, 5.565, 20.643], [3.502, 7.768, 20.67], [3.592, 3.414, 20.672], [7.452, 7.254, 20.68], [7.372, 3.924, 20.765], [3.586, 1.724, 23.014], [3.557, 5.626, 22.947], [7.272, 1.73, 23.06], [7.308, 5.618, 23.302], [5.482, 7.466, 22.59], [5.443, 3.751, 22.688], [1.561, 7.523, 22.947], [1.582, 3.698, 22.922]]}}, {"contact_face": "(100)", "contact_strains_percent": [5.3, 5.3], "area_angstrom2": 74.3, "formula": "Ga50P49Pb12Pt46", "electron_barrier_eV": 1.36, "hole_barrier_eV": 0.88, "interface_energy_J_per_m2": -0.34, "rough_electron_barriers_at_the_semiconductors_upper_and_lower_faces_from_the_field_in_its_middle_eV": [1.54, 1.17], "k_mesh": [4, 4, 1], "largest_force_eV_per_angstrom": 0.079, "relaxation_settled": true, "thickest_mixed_layer_angstrom": 2.6, "contact_atoms": 58, "contact_atoms_over_3.6_angstrom_from_the_semiconductors": 25, "structure_from_the_learned_potential": {"lattice_angstrom": [[3.854, 7.707, 0.0], [-7.707, 3.854, 0.0], [1.621, -1.096, 40.761]], "species": ["Pt", "Pt", "Pt", "Pt", "Pb", "Pb", "Pb", "Pb", "Pt", "Pt", "P", "P", "P", "Ga", "Pt", "Pt", "Pt", "Pt", "Pt", "Pt", "Pt", "Ga", "Ga", "Ga", "Ga", "P", "P", "P", "P", "P", "P", "Ga", "Ga", "Ga", "Ga", "Ga", "P", "P", "P", "P", "P", "Ga", "Ga", "Ga", "Ga", "Ga", "P", "P", "P", "P", "P", "Ga", "Ga", "Ga", "Ga", "Ga", "P", "P", "P", "P", "P", "Ga", "Ga", "Ga", "Ga", "Ga", "P", "P", "P", "P", "P", "Ga", "Ga", "Ga", "Ga", "Ga", "P", "P", "P", "P", "P", "Ga", "Ga", "Ga", "Ga", "Ga", "P", "P", "P", "P", "P", "Ga", "Ga", "Ga", "Ga", "Ga", "P", "P", "P", "P", "P", "Ga", "Ga", "Ga", "Ga", "Ga", "P", "P", "P", "P", "Pt", "Pt", "Pt", "Ga", "Pt", "Ga", "Pt", "Pt", "Pt", "Ga", "Ga", "Ga", "Pt", "P", "Pt", "Pb", "Pb", "Pb", "Pb", "Pt", "Pt", "Pt", "Pt", "Pt", "Pt", "Pt", "Pt", "Pt", "Pt", "Pt", "Pt", "Pt", "Pb", "Pt", "Pb", "Pt", "Pb", "Pt", "Pb", "Pt", "Pt", "Pt", "Pt", "Pt", "Pt", "Pt", "Pt"], "cartesian_positions_angstrom": [[-5.782, 7.284, -16.487], [-1.846, 5.371, -16.517], [-3.909, 11.138, -16.462], [0.008, 9.258, -16.453], [0.832, 6.454, -16.357], [-1.048, 2.224, -16.316], [-2.746, 8.178, -16.25], [-4.699, 4.385, -16.118], [-4.84, 9.148, -14.564], [-0.184, 4.051, -14.563], [-5.541, 6.928, -14.26], [0.15, 9.561, -14.173], [-3.832, 11.194, -14.169], [-1.926, 5.87, -14.046], [0.639, 6.425, -13.503], [-1.542, 8.249, -13.346], [-1.652, 0.956, -13.208], [-2.457, 3.62, -13.015], [-5.747, 3.414, -12.899], [0.836, 2.189, -12.663], [-4.015, 6.273, -12.644], [-3.733, 8.697, -12.339], [-0.315, 4.279, -11.936], [0.176, 7.875, -11.547], [-0.039, 0.124, -11.366], [-4.001, 3.701, -11.358], [-3.869, 5.635, -10.316], [-0.005, 5.879, -10.245], [0.061, 2.167, -10.229], [-3.915, 9.68, -10.22], [-3.828, 1.95, -10.054], [-1.95, 5.75, -8.914], [-5.76, 5.78, -8.878], [1.88, 5.745, -8.854], [-1.982, 9.623, -8.814], [-1.831, 1.96, -8.812], [-1.96, 7.67, -7.516], [1.936, 7.698, -7.506], [-5.792, 3.861, -7.491], [-5.758, 7.693, -7.488], [-1.906, 3.876, -7.47], [-0.007, 7.708, -6.144], [-3.854, 3.853, -6.127], [-3.853, 7.71, -6.116], [-0.002, -0.002, -6.121], [0.021, 3.857, -6.12], [-3.854, 1.927, -4.769], [-3.854, 5.781, -4.769], [-3.854, 9.634, -4.769], [0.0, 1.927, -4.769], [0.0, 5.781, -4.769], [1.927, 5.781, -3.406], [-1.927, 1.927, -3.406], [-1.927, 5.781, -3.406], [-1.927, 9.634, -3.406], [-5.781, 5.781, -3.406], [1.927, 7.708, -2.044], [-1.927, 3.854, -2.044], [-1.927, 7.708, -2.044], [-5.781, 3.854, -2.044], [1.927, 3.854, -2.044], [-3.854, 7.708, -0.681], [0.0, 0.0, -0.681], [0.0, 3.854, -0.681], [0.0, 7.708, -0.681], [-3.854, 3.854, -0.681], [-3.854, 9.634, 0.681], [0.0, 1.927, 0.681], [0.0, 5.781, 0.681], [0.0, 9.634, 0.681], [-3.854, 5.781, 0.681], [-1.927, 5.781, 2.044], [-1.927, 9.634, 2.044], [-5.781, 5.781, 2.044], [1.927, 5.781, 2.044], [-1.927, 1.927, 2.044], [-1.927, 7.708, 3.406], [-5.781, 3.854, 3.406], [1.927, 3.854, 3.406], [1.927, 7.708, 3.406], [-1.927, 3.854, 3.406], [0.0, 3.854, 4.769], [0.0, 7.708, 4.769], [-3.854, 3.854, 4.769], [-3.854, 7.708, 4.769], [-3.854, 11.561, 4.769], [0.004, 5.779, 6.113], [-0.007, 9.626, 6.13], [-3.842, 5.781, 6.131], [-3.835, 9.634, 6.128], [-0.036, 1.933, 6.13], [1.936, 5.787, 7.469], [-5.801, 5.764, 7.464], [-1.898, 5.774, 7.51], [-1.915, 9.591, 7.528], [-1.962, 1.983, 7.533], [1.921, 3.851, 8.795], [-5.735, 3.84, 8.819], [1.918, 7.718, 8.836], [-1.922, 7.656, 8.912], [-1.987, 3.909, 8.937], [-3.832, 11.52, 10.12], [0.008, 3.833, 10.2], [-3.911, 7.489, 10.242], [0.045, 7.752, 10.264], [-3.938, 4.152, 10.398], [-3.81, 9.525, 11.436], [0.457, 1.844, 11.489], [-3.704, 2.09, 11.574], [-0.089, 5.791, 11.66], [-4.934, 5.956, 12.003], [-2.26, 5.273, 12.538], [-1.595, 2.191, 12.606], [2.159, 4.763, 12.694], [-1.94, 9.775, 12.711], [-1.64, 7.458, 13.259], [-7.117, 4.692, 13.702], [-3.683, 3.372, 13.965], [0.443, 6.076, 14.002], [2.008, 8.065, 14.331], [-0.984, 3.882, 14.317], [-4.07, 5.78, 14.433], [1.636, 3.418, 14.662], [-5.878, 3.084, 14.775], [-0.435, 8.633, 15.06], [2.63, 5.336, 16.449], [0.598, 1.416, 16.591], [-1.486, 6.85, 16.692], [-3.085, 3.233, 16.715], [-0.214, 4.308, 16.651], [-4.2, 6.266, 16.856], [1.674, 8.124, 16.877], [-2.313, 10.0, 16.849], [0.656, 6.161, 18.617], [3.551, 7.158, 18.664], [-3.282, 8.188, 18.686], [-0.435, 8.921, 18.597], [-1.108, 2.379, 18.665], [1.629, 3.393, 18.633], [-5.096, 4.241, 18.577], [-2.206, 5.091, 18.677], [1.596, 8.18, 20.445], [2.541, 5.182, 20.576], [-2.223, 10.065, 20.57], [-1.354, 7.134, 20.545], [-0.304, 4.266, 20.598], [0.768, 1.351, 20.537], [-4.115, 6.105, 20.564], [-3.236, 3.201, 20.542], [0.617, 6.32, 22.344], [3.468, 7.179, 22.331], [-3.212, 8.119, 22.466], [-0.339, 9.079, 22.51], [-1.241, 2.338, 22.436], [1.653, 3.206, 22.446], [-5.02, 4.194, 22.567], [-2.212, 5.181, 22.54]]}, "structure_relaxed_in_r2scan": {"lattice_angstrom": [[3.854, 7.707, 0.0], [-7.707, 3.854, 0.0], [1.704, -1.059, 40.689]], "species": ["Pt", "Pt", "Pt", "Pt", "Pb", "Pb", "Pb", "Pb", "Pt", "Pt", "P", "P", "P", "Ga", "Pt", "Pt", "Pt", "Pt", "Pt", "Pt", "Pt", "Ga", "Ga", "Ga", "Ga", "P", "P", "P", "P", "P", "P", "Ga", "Ga", "Ga", "Ga", "Ga", "P", "P", "P", "P", "P", "Ga", "Ga", "Ga", "Ga", "Ga", "P", "P", "P", "P", "P", "Ga", "Ga", "Ga", "Ga", "Ga", "P", "P", "P", "P", "P", "Ga", "Ga", "Ga", "Ga", "Ga", "P", "P", "P", "P", "P", "Ga", "Ga", "Ga", "Ga", "Ga", "P", "P", "P", "P", "P", "Ga", "Ga", "Ga", "Ga", "Ga", "P", "P", "P", "P", "P", "Ga", "Ga", "Ga", "Ga", "Ga", "P", "P", "P", "P", "P", "Ga", "Ga", "Ga", "Ga", "Ga", "P", "P", "P", "P", "Pt", "Pt", "Pt", "Ga", "Pt", "Ga", "Pt", "Pt", "Pt", "Ga", "Ga", "Ga", "Pt", "P", "Pt", "Pb", "Pb", "Pb", "Pb", "Pt", "Pt", "Pt", "Pt", "Pt", "Pt", "Pt", "Pt", "Pt", "Pt", "Pt", "Pt", "Pt", "Pb", "Pt", "Pb", "Pt", "Pb", "Pt", "Pb", "Pt", "Pt", "Pt", "Pt", "Pt", "Pt", "Pt", "Pt"], "cartesian_positions_angstrom": [[-5.782, 7.269, -16.459], [-1.888, 5.327, -16.483], [-3.981, 11.093, -16.462], [-0.076, 9.256, -16.437], [0.779, 6.431, -16.417], [-1.046, 2.212, -16.331], [-2.785, 8.148, -16.223], [-4.617, 4.36, -16.12], [-4.885, 9.146, -14.58], [-0.182, 4.032, -14.562], [-5.56, 6.936, -14.236], [0.184, 9.588, -14.172], [-3.823, 11.156, -14.175], [-1.965, 5.854, -14.018], [0.589, 6.427, -13.56], [-1.508, 8.27, -13.394], [-1.642, 0.896, -13.264], [-2.411, 3.591, -12.997], [-5.804, 3.392, -12.847], [0.81, 2.166, -12.673], [-4.064, 6.322, -12.627], [-3.684, 8.723, -12.359], [-0.317, 4.26, -11.888], [0.161, 7.836, -11.582], [-0.086, 0.144, -11.352], [-3.996, 3.699, -11.383], [-3.87, 5.623, -10.328], [-0.002, 5.885, -10.236], [0.07, 2.182, -10.218], [-3.924, 9.686, -10.228], [-3.82, 1.94, -10.087], [-1.959, 5.757, -8.918], [-5.747, 5.778, -8.882], [1.884, 5.746, -8.838], [-1.978, 9.628, -8.841], [-1.837, 1.968, -8.827], [-1.957, 7.681, -7.521], [1.939, 7.705, -7.508], [-5.788, 3.857, -7.497], [-5.763, 7.687, -7.483], [-1.912, 3.881, -7.475], [-0.007, 7.709, -6.15], [-3.855, 3.852, -6.131], [-3.852, 7.71, -6.118], [-0.001, -0.002, -6.126], [0.014, 3.855, -6.122], [-3.854, 1.927, -4.769], [-3.854, 5.781, -4.769], [-3.854, 9.634, -4.769], [0.0, 1.927, -4.769], [0.0, 5.781, -4.769], [1.927, 5.781, -3.406], [-1.927, 1.927, -3.406], [-1.927, 5.781, -3.406], [-1.927, 9.634, -3.406], [-5.781, 5.781, -3.406], [1.927, 7.708, -2.044], [-1.927, 3.854, -2.044], [-1.927, 7.708, -2.044], [-5.781, 3.854, -2.044], [1.927, 3.854, -2.044], [-3.854, 7.708, -0.681], [0.0, 0.0, -0.681], [0.0, 3.854, -0.681], [0.0, 7.708, -0.681], [-3.854, 3.854, -0.681], [-3.854, 9.634, 0.681], [0.0, 1.927, 0.681], [0.0, 5.781, 0.681], [0.0, 9.634, 0.681], [-3.854, 5.781, 0.681], [-1.927, 5.781, 2.044], [-1.927, 9.634, 2.044], [-5.781, 5.781, 2.044], [1.927, 5.781, 2.044], [-1.927, 1.927, 2.044], [-1.927, 7.708, 3.406], [-5.781, 3.854, 3.406], [1.927, 3.854, 3.406], [1.927, 7.708, 3.406], [-1.927, 3.854, 3.406], [0.0, 3.854, 4.769], [0.0, 7.708, 4.769], [-3.854, 3.854, 4.769], [-3.854, 7.708, 4.769], [-3.854, 11.561, 4.769], [0.006, 5.78, 6.118], [-0.012, 9.625, 6.138], [-3.847, 5.781, 6.136], [-3.846, 9.634, 6.132], [-0.052, 1.933, 6.132], [1.93, 5.786, 7.479], [-5.818, 5.767, 7.45], [-1.896, 5.764, 7.501], [-1.93, 9.584, 7.52], [-1.973, 1.973, 7.546], [1.905, 3.842, 8.798], [-5.769, 3.838, 8.803], [1.902, 7.716, 8.865], [-1.933, 7.645, 8.91], [-1.992, 3.911, 8.946], [-3.842, 11.514, 10.142], [0.007, 3.823, 10.231], [-3.92, 7.448, 10.226], [0.011, 7.742, 10.29], [-3.979, 4.178, 10.354], [-3.836, 9.488, 11.417], [0.463, 1.831, 11.528], [-3.724, 2.136, 11.575], [-0.14, 5.779, 11.662], [-4.91, 5.92, 12.024], [-2.229, 5.241, 12.633], [-1.63, 2.19, 12.567], [2.184, 4.74, 12.691], [-1.945, 9.724, 12.666], [-1.707, 7.44, 13.357], [-7.18, 4.87, 13.812], [-3.768, 3.356, 13.909], [0.484, 6.072, 13.955], [2.006, 8.084, 14.367], [-0.888, 3.829, 14.29], [-4.061, 5.764, 14.508], [1.731, 3.495, 14.71], [-5.973, 3.15, 14.653], [-0.383, 8.566, 15.098], [2.64, 5.437, 16.473], [0.782, 1.461, 16.638], [-1.576, 6.811, 16.689], [-2.988, 3.161, 16.616], [-0.213, 4.269, 16.632], [-4.24, 6.188, 16.977], [1.664, 8.144, 16.973], [-2.258, 9.943, 16.682], [0.463, 6.216, 18.604], [3.761, 7.283, 18.561], [-3.346, 8.315, 18.662], [-0.534, 8.865, 18.616], [-0.947, 2.338, 18.673], [1.662, 3.606, 18.648], [-4.861, 3.981, 18.584], [-2.188, 4.927, 18.671], [1.633, 8.168, 20.315], [2.523, 5.373, 20.513], [-2.204, 10.104, 20.605], [-1.452, 7.12, 20.501], [-0.253, 4.287, 20.59], [0.944, 1.342, 20.471], [-4.109, 6.112, 20.418], [-3.109, 3.12, 20.593], [0.552, 6.378, 22.27], [3.457, 7.246, 22.282], [-3.313, 8.164, 22.332], [-0.373, 9.046, 22.45], [-1.046, 2.291, 22.326], [1.73, 3.228, 22.358], [-4.87, 4.176, 22.545], [-2.171, 5.192, 22.467]]}}, {"contact_face": "(110)", "contact_strains_percent": [-0.1, -5.9], "area_angstrom2": 89.1, "formula": "Ga48P54Pb16Pt55", "electron_barrier_eV": 1.67, "hole_barrier_eV": 0.56, "interface_energy_J_per_m2": -0.12, "rough_electron_barriers_at_the_semiconductors_upper_and_lower_faces_from_the_field_in_its_middle_eV": [1.89, 1.46], "k_mesh": [4, 2, 1], "largest_force_eV_per_angstrom": 0.101, "relaxation_settled": true, "thickest_mixed_layer_angstrom": 3.5, "contact_atoms": 71, "contact_atoms_over_3.6_angstrom_from_the_semiconductors": 39, "structure_from_the_learned_potential": {"lattice_angstrom": [[7.707, 0.0, 0.0], [0.0, 11.561, 0.0], [1.374, 4.243, 37.609]], "species": ["Pt", "Pt", "Pt", "Pt", "Pt", "Pt", "Pt", "Pt", "Pt", "Pt", "P", "Pb", "Pt", "Pb", "Pb", "Pb", "Pt", "Pt", "P", "Pt", "P", "Pt", "Pt", "Pt", "P", "Pt", "Pt", "Pt", "Pt", "P", "P", "Ga", "Ga", "Ga", "Ga", "Ga", "Ga", "P", "P", "P", "P", "P", "P", "Ga", "Ga", "Ga", "Ga", "Ga", "Ga", "P", "P", "P", "P", "P", "P", "Ga", "Ga", "Ga", "Ga", "Ga", "Ga", "P", "P", "P", "P", "P", "P", "Ga", "Ga", "Ga", "Ga", "Ga", "Ga", "P", "P", "P", "P", "P", "P", "Ga", "Ga", "Ga", "Ga", "Ga", "Ga", "P", "P", "P", "P", "P", "P", "Ga", "Ga", "Ga", "Ga", "Ga", "Ga", "P", "P", "P", "P", "P", "P", "Ga", "Ga", "Ga", "Ga", "Ga", "Ga", "P", "P", "P", "P", "P", "P", "Ga", "Ga", "Ga", "Ga", "Ga", "Ga", "P", "P", "P", "P", "P", "P", "Pt", "Pt", "Pt", "Pt", "Pt", "Pt", "Pb", "Pb", "Pb", "Pb", "Pt", "Pt", "Pt", "Pt", "Pt", "Pt", "Pt", "Pt", "Pt", "Pt", "Pt", "Pt", "Pb", "Pb", "Pb", "Pb", "Pt", "Pt", "Pt", "Pt", "Pt", "Pt", "Pt", "Pt", "Pt", "Pt", "Pt", "Pt", "Pb", "Pb", "Pb", "Pb", "Pt", "Pt", "Pt", "Pt"], "cartesian_positions_angstrom": [[4.427, 5.899, -15.623], [0.551, 2.779, -15.591], [0.499, 0.079, -15.507], [0.593, 6.012, -15.522], [0.527, 8.71, -15.512], [4.422, 0.148, -15.391], [4.375, 8.566, -15.364], [4.427, 2.983, -15.315], [2.358, 10.162, -14.021], [6.685, 4.23, -13.953], [4.72, 10.116, -13.702], [2.463, 1.484, -13.713], [1.696, 4.354, -13.63], [6.383, 7.245, -13.622], [6.287, 1.406, -13.596], [2.443, 7.208, -13.523], [7.337, 10.176, -13.323], [4.218, 4.87, -13.157], [0.202, 3.792, -11.985], [5.264, 9.73, -11.557], [0.404, 11.02, -11.342], [2.512, 9.944, -11.329], [6.398, 5.357, -11.316], [2.236, 2.898, -11.231], [4.184, 4.061, -11.079], [4.773, 1.906, -10.948], [7.534, 1.658, -10.872], [7.707, 8.966, -10.42], [3.932, 6.239, -10.336], [3.901, 8.554, -10.114], [0.071, 6.664, -10.047], [1.671, 1.915, -9.05], [5.849, 9.491, -8.874], [1.97, 5.884, -8.88], [6.041, 1.875, -8.876], [1.872, 9.532, -8.846], [5.841, 5.863, -8.75], [1.918, 0.011, -7.619], [1.889, 3.848, -7.6], [5.772, 11.496, -7.564], [5.806, 3.829, -7.534], [5.782, 7.716, -7.342], [1.943, 7.712, -7.372], [3.838, 0.003, -6.177], [3.831, 3.842, -6.187], [3.851, 7.714, -6.064], [0.008, -0.009, -6.169], [0.017, 3.862, -6.144], [0.021, 7.708, -6.073], [3.854, 1.927, -4.769], [3.854, 5.781, -4.769], [3.854, 9.634, -4.769], [0.0, 1.927, -4.769], [0.0, 5.781, -4.769], [0.0, 9.634, -4.769], [5.781, 9.634, -3.406], [5.781, 1.927, -3.406], [5.781, 5.781, -3.406], [1.927, 9.634, -3.406], [1.927, 1.927, -3.406], [1.927, 5.781, -3.406], [5.781, 0.0, -2.044], [5.781, 3.854, -2.044], [5.781, 7.708, -2.044], [1.927, 0.0, -2.044], [1.927, 3.854, -2.044], [1.927, 7.708, -2.044], [0.0, 7.708, -0.681], [0.0, 0.0, -0.681], [0.0, 3.854, -0.681], [3.854, 7.708, -0.681], [3.854, 0.0, -0.681], [3.854, 3.854, -0.681], [0.0, 9.634, 0.681], [0.0, 1.927, 0.681], [0.0, 5.781, 0.681], [3.854, 9.634, 0.681], [3.854, 1.927, 0.681], [3.854, 5.781, 0.681], [1.927, 5.781, 2.044], [1.927, 9.634, 2.044], [1.927, 1.927, 2.044], [5.781, 5.781, 2.044], [5.781, 9.634, 2.044], [5.781, 1.927, 2.044], [1.927, 7.708, 3.406], [1.927, 0.0, 3.406], [1.927, 3.854, 3.406], [5.781, 7.708, 3.406], [5.781, 0.0, 3.406], [5.781, 3.854, 3.406], [3.854, 3.854, 4.769], [3.854, 7.708, 4.769], [3.854, 0.0, 4.769], [7.708, 3.854, 4.769], [7.708, 7.708, 4.769], [7.708, 0.0, 4.769], [3.851, 5.78, 6.149], [3.852, 9.619, 6.113], [3.853, 1.941, 6.113], [7.707, 5.78, 6.149], [7.707, 9.619, 6.113], [7.707, 1.941, 6.113], [5.78, 1.966, 7.482], [5.78, 9.597, 7.482], [1.926, 9.597, 7.483], [1.927, 1.966, 7.483], [5.779, 5.78, 7.545], [1.926, 5.78, 7.547], [5.78, 11.561, 8.749], [1.927, 11.562, 8.75], [5.778, 7.714, 8.908], [5.78, 3.846, 8.911], [1.924, 7.714, 8.909], [1.926, 3.845, 8.912], [0.0, 11.56, 10.075], [3.854, 11.56, 10.075], [3.852, 7.701, 10.308], [7.705, 7.702, 10.308], [-0.0, 3.855, 10.312], [3.854, 3.855, 10.312], [-0.002, 9.742, 11.542], [3.852, 9.742, 11.542], [-0.002, 1.812, 11.546], [3.851, 1.812, 11.547], [7.706, 5.779, 11.71], [3.851, 5.779, 11.711], [5.777, 1.361, 12.856], [1.923, 1.361, 12.857], [5.778, 10.181, 12.854], [1.924, 10.182, 12.852], [1.924, 5.785, 12.957], [5.778, 5.782, 12.955], [-0.003, 8.468, 14.266], [3.853, 8.466, 14.264], [3.854, 3.077, 14.27], [0.002, 3.081, 14.267], [3.853, 11.553, 14.34], [-0.003, 11.552, 14.34], [3.852, 5.771, 14.817], [-0.003, 5.775, 14.818], [5.775, 10.061, 15.843], [1.927, 10.054, 15.834], [5.782, 1.475, 15.838], [1.924, 1.477, 15.836], [5.772, 7.281, 16.175], [5.783, 4.256, 16.172], [1.923, 4.262, 16.179], [1.928, 7.275, 16.174], [3.848, 11.538, 17.365], [3.86, 5.754, 17.679], [0.006, 11.534, 17.367], [-0.01, 5.771, 17.677], [3.85, 2.79, 17.516], [3.847, 8.74, 17.533], [0.001, 2.787, 17.519], [-0.004, 8.739, 17.52], [5.784, 1.374, 19.009], [5.766, 7.295, 19.106], [1.922, 1.375, 19.004], [1.93, 7.264, 19.082], [5.777, 10.139, 19.029], [5.791, 4.229, 19.106], [1.929, 10.121, 19.055], [1.909, 4.253, 19.108], [3.851, 8.635, 20.719], [3.854, 2.835, 20.589], [0.021, 8.656, 20.634], [-0.021, 2.824, 20.651], [3.859, 11.568, 20.541], [3.904, 5.742, 20.637], [0.01, 11.582, 20.57], [-0.068, 5.739, 20.638]]}, "structure_relaxed_in_r2scan": {"lattice_angstrom": [[7.707, 0.0, 0.0], [0.0, 11.561, 0.0], [1.379, 4.263, 37.664]], "species": ["Pt", "Pt", "Pt", "Pt", "Pt", "Pt", "Pt", "Pt", "Pt", "Pt", "P", "Pb", "Pt", "Pb", "Pb", "Pb", "Pt", "Pt", "P", "Pt", "P", "Pt", "Pt", "Pt", "P", "Pt", "Pt", "Pt", "Pt", "P", "P", "Ga", "Ga", "Ga", "Ga", "Ga", "Ga", "P", "P", "P", "P", "P", "P", "Ga", "Ga", "Ga", "Ga", "Ga", "Ga", "P", "P", "P", "P", "P", "P", "Ga", "Ga", "Ga", "Ga", "Ga", "Ga", "P", "P", "P", "P", "P", "P", "Ga", "Ga", "Ga", "Ga", "Ga", "Ga", "P", "P", "P", "P", "P", "P", "Ga", "Ga", "Ga", "Ga", "Ga", "Ga", "P", "P", "P", "P", "P", "P", "Ga", "Ga", "Ga", "Ga", "Ga", "Ga", "P", "P", "P", "P", "P", "P", "Ga", "Ga", "Ga", "Ga", "Ga", "Ga", "P", "P", "P", "P", "P", "P", "Ga", "Ga", "Ga", "Ga", "Ga", "Ga", "P", "P", "P", "P", "P", "P", "Pt", "Pt", "Pt", "Pt", "Pt", "Pt", "Pb", "Pb", "Pb", "Pb", "Pt", "Pt", "Pt", "Pt", "Pt", "Pt", "Pt", "Pt", "Pt", "Pt", "Pt", "Pt", "Pb", "Pb", "Pb", "Pb", "Pt", "Pt", "Pt", "Pt", "Pt", "Pt", "Pt", "Pt", "Pt", "Pt", "Pt", "Pt", "Pb", "Pb", "Pb", "Pb", "Pt", "Pt", "Pt", "Pt"], "cartesian_positions_angstrom": [[4.489, 5.813, -15.645], [0.544, 2.807, -15.609], [0.485, 0.069, -15.561], [0.562, 6.02, -15.512], [0.538, 8.737, -15.535], [4.452, 0.261, -15.28], [4.347, 8.45, -15.272], [4.392, 3.01, -15.338], [2.394, 10.202, -14.05], [6.583, 4.236, -13.982], [4.79, 10.101, -13.772], [2.398, 1.506, -13.79], [1.61, 4.417, -13.594], [6.424, 7.247, -13.622], [6.389, 1.422, -13.635], [2.404, 7.222, -13.528], [7.385, 10.148, -13.331], [4.142, 4.885, -13.15], [0.109, 3.798, -12.0], [5.235, 9.691, -11.625], [0.413, 11.04, -11.358], [2.504, 9.925, -11.341], [6.389, 5.398, -11.285], [2.22, 2.887, -11.308], [4.105, 4.15, -11.056], [4.76, 2.036, -10.9], [7.512, 1.658, -10.933], [7.698, 9.004, -10.452], [3.882, 6.284, -10.294], [3.916, 8.629, -10.067], [0.107, 6.683, -10.082], [1.709, 1.909, -9.108], [5.866, 9.502, -8.861], [1.928, 5.852, -8.808], [6.078, 1.866, -8.882], [1.864, 9.546, -8.84], [5.81, 5.835, -8.752], [1.93, 0.02, -7.631], [1.889, 3.823, -7.59], [5.775, 11.497, -7.561], [5.813, 3.819, -7.527], [5.81, 7.703, -7.349], [1.951, 7.715, -7.374], [3.84, 0.002, -6.176], [3.832, 3.838, -6.18], [3.869, 7.713, -6.064], [0.014, -0.008, -6.173], [0.018, 3.859, -6.135], [0.029, 7.704, -6.06], [3.854, 1.927, -4.769], [3.854, 5.781, -4.769], [3.854, 9.634, -4.769], [0.0, 1.927, -4.769], [0.0, 5.781, -4.769], [0.0, 9.634, -4.769], [5.781, 9.634, -3.406], [5.781, 1.927, -3.406], [5.781, 5.781, -3.406], [1.927, 9.634, -3.406], [1.927, 1.927, -3.406], [1.927, 5.781, -3.406], [5.781, 0.0, -2.044], [5.781, 3.854, -2.044], [5.781, 7.708, -2.044], [1.927, 0.0, -2.044], [1.927, 3.854, -2.044], [1.927, 7.708, -2.044], [0.0, 7.708, -0.681], [0.0, 0.0, -0.681], [0.0, 3.854, -0.681], [3.854, 7.708, -0.681], [3.854, 0.0, -0.681], [3.854, 3.854, -0.681], [0.0, 9.634, 0.681], [0.0, 1.927, 0.681], [0.0, 5.781, 0.681], [3.854, 9.634, 0.681], [3.854, 1.927, 0.681], [3.854, 5.781, 0.681], [1.927, 5.781, 2.044], [1.927, 9.634, 2.044], [1.927, 1.927, 2.044], [5.781, 5.781, 2.044], [5.781, 9.634, 2.044], [5.781, 1.927, 2.044], [1.927, 7.708, 3.406], [1.927, 0.0, 3.406], [1.927, 3.854, 3.406], [5.781, 7.708, 3.406], [5.781, 0.0, 3.406], [5.781, 3.854, 3.406], [3.854, 3.854, 4.769], [3.854, 7.708, 4.769], [3.854, 0.0, 4.769], [7.708, 3.854, 4.769], [7.708, 7.708, 4.769], [7.708, 0.0, 4.769], [3.853, 5.78, 6.145], [3.853, 9.628, 6.12], [3.853, 1.933, 6.12], [7.706, 5.78, 6.146], [7.706, 9.627, 6.12], [7.706, 1.933, 6.121], [5.779, 1.958, 7.482], [5.779, 9.602, 7.482], [1.926, 9.602, 7.481], [1.926, 1.958, 7.482], [5.779, 5.78, 7.528], [1.926, 5.78, 7.527], [5.779, 11.56, 8.781], [1.925, 11.56, 8.781], [5.778, 7.714, 8.889], [5.778, 3.845, 8.89], [1.925, 7.714, 8.888], [1.926, 3.846, 8.89], [-0.002, 11.557, 10.114], [3.851, 11.558, 10.114], [3.851, 7.7, 10.27], [7.705, 7.7, 10.268], [-0.002, 3.858, 10.27], [3.853, 3.857, 10.274], [-0.004, 9.696, 11.554], [3.851, 9.697, 11.553], [-0.002, 1.858, 11.552], [3.852, 1.857, 11.554], [7.704, 5.778, 11.627], [3.852, 5.781, 11.633], [5.78, 1.389, 12.891], [1.924, 1.389, 12.894], [5.776, 10.153, 12.898], [1.924, 10.159, 12.892], [1.922, 5.788, 12.864], [5.78, 5.771, 12.864], [-0.001, 8.491, 14.346], [3.846, 8.487, 14.348], [3.85, 3.049, 14.35], [0.004, 3.055, 14.342], [3.852, 11.553, 14.318], [-0.004, 11.553, 14.325], [3.846, 5.764, 14.71], [0.003, 5.774, 14.715], [5.772, 10.065, 15.87], [1.924, 10.066, 15.869], [5.782, 1.468, 15.866], [1.924, 1.479, 15.867], [5.766, 7.252, 16.14], [5.787, 4.278, 16.13], [1.918, 4.295, 16.167], [1.926, 7.253, 16.151], [3.849, 11.54, 17.409], [3.862, 5.757, 17.648], [0.004, 11.538, 17.422], [-0.016, 5.778, 17.656], [3.844, 2.822, 17.54], [3.85, 8.721, 17.565], [0.008, 2.812, 17.556], [-0.015, 8.718, 17.543], [5.77, 1.395, 19.014], [5.756, 7.285, 19.152], [1.938, 1.399, 19.031], [1.941, 7.24, 19.114], [5.78, 10.132, 19.062], [5.788, 4.248, 19.11], [1.928, 10.12, 19.071], [1.914, 4.268, 19.159], [3.841, 8.679, 20.736], [3.894, 2.836, 20.631], [0.043, 8.663, 20.612], [-0.066, 2.829, 20.694], [3.875, 11.558, 20.597], [3.919, 5.746, 20.656], [0.007, 11.617, 20.603], [-0.084, 5.751, 20.653]]}}, {"contact_face": "(110)", "contact_strains_percent": [-0.1, -5.9], "area_angstrom2": 89.1, "formula": "Ga55P60Pb16Pt58", "electron_barrier_eV": 1.41, "hole_barrier_eV": 0.82, "interface_energy_J_per_m2": -0.31, "rough_electron_barriers_at_the_semiconductors_upper_and_lower_faces_from_the_field_in_its_middle_eV": [1.21, 1.61], "k_mesh": [6, 2, 1], "largest_force_eV_per_angstrom": 0.14, "relaxation_settled": true, "thickest_mixed_layer_angstrom": 3.8, "contact_atoms": 74, "contact_atoms_over_3.6_angstrom_from_the_semiconductors": 39, "structure_from_the_learned_potential": {"lattice_angstrom": [[3.854, 3.854, 0.0], [-11.561, 11.561, 0.0], [-6.364, 3.007, 40.786]], "species": ["Pt", "Pt", "Pt", "Pt", "Pt", "Pt", "Pt", "Pt", "Pt", "Pt", "Pb", "Pb", "Pt", "Pt", "Pb", "Pt", "Pb", "Pt", "P", "P", "P", "Pt", "Pt", "P", "P", "P", "Pt", "Pt", "Pt", "Pt", "Ga", "Pt", "Ga", "Ga", "Ga", "Ga", "Ga", "P", "P", "P", "P", "P", "P", "Ga", "Ga", "Ga", "Ga", "Ga", "Ga", "P", "P", "P", "P", "P", "P", "Ga", "Ga", "Ga", "Ga", "Ga", "Ga", "P", "P", "P", "P", "P", "P", "Ga", "Ga", "Ga", "Ga", "Ga", "Ga", "P", "P", "P", "P", "P", "P", "Ga", "Ga", "Ga", "Ga", "Ga", "Ga", "P", "P", "P", "P", "P", "P", "Ga", "Ga", "Ga", "Ga", "Ga", "Ga", "P", "P", "P", "P", "P", "P", "Ga", "Ga", "Ga", "Ga", "Ga", "Ga", "P", "P", "P", "P", "P", "P", "Ga", "Ga", "Ga", "Ga", "Ga", "Ga", "P", "P", "P", "P", "P", "P", "Ga", "Ga", "P", "Ga", "Ga", "Ga", "P", "Pt", "P", "Pt", "Pt", "Pt", "Ga", "Pt", "Pt", "P", "P", "Ga", "Pt", "Pt", "Pb", "Pt", "Pt", "Pt", "Pt", "Pt", "P", "Pb", "Pb", "Pb", "Pt", "Pt", "Pt", "Pt", "Pt", "Pt", "Pt", "Pt", "Pb", "Pb", "Pb", "Pb", "Pt", "Pt", "Pt", "Pt", "Pt", "Pt", "Pt", "Pt", "Pt", "Pt", "Pt", "Pt", "Pb", "Pb", "Pb", "Pb", "Pt", "Pt", "Pt", "Pt"], "cartesian_positions_angstrom": [[-1.719, 5.584, -18.068], [-4.758, 8.626, -17.756], [-0.72, 0.872, -18.02], [1.13, 2.734, -18.058], [-6.674, 6.79, -17.873], [-3.646, 3.728, -17.948], [-9.439, 9.532, -17.704], [-7.606, 11.445, -17.631], [0.674, 5.115, -16.509], [-5.041, 10.976, -16.207], [-1.232, 3.177, -16.33], [-4.137, 6.164, -16.324], [-10.064, 11.933, -16.104], [-2.975, 9.026, -15.723], [2.729, 3.108, -15.796], [-1.314, 6.941, -15.754], [-7.428, 9.471, -15.531], [-6.915, 12.856, -15.35], [-4.442, 10.023, -14.197], [0.281, 5.865, -14.31], [0.975, 1.195, -13.964], [0.676, 3.525, -13.958], [-8.63, 11.481, -13.68], [-1.82, 5.75, -13.692], [-6.306, 13.64, -13.311], [-6.21, 6.314, -13.56], [-2.079, 3.481, -13.259], [-2.088, 7.939, -13.194], [-5.886, 11.41, -13.054], [-5.707, 8.437, -13.093], [2.361, 4.922, -12.774], [-11.09, 11.441, -11.907], [-0.153, 7.719, -11.66], [-7.751, 7.805, -11.579], [-0.224, 3.739, -11.574], [-7.669, 11.547, -11.351], [-3.831, 7.8, -11.488], [0.072, 1.739, -10.361], [-7.673, 13.621, -10.275], [-0.021, 5.738, -10.291], [-3.876, 5.785, -10.236], [-7.724, 9.622, -10.075], [-3.863, 9.724, -10.153], [-9.613, 13.524, -8.922], [1.963, 5.707, -8.964], [-1.928, 5.757, -8.89], [-9.682, 9.652, -8.803], [-5.774, 5.794, -8.839], [-5.763, 9.652, -8.784], [-1.92, 3.803, -7.562], [1.908, 3.85, -7.512], [-9.634, 11.608, -7.501], [-1.914, 7.69, -7.509], [-5.798, 11.582, -7.444], [-5.761, 7.706, -7.458], [-7.703, 7.713, -6.123], [-7.728, 11.564, -6.119], [0.019, 7.697, -6.156], [-3.828, 7.707, -6.126], [-0.007, 0.008, -6.149], [-0.015, 3.852, -6.152], [-7.708, 9.634, -4.769], [-7.708, 13.488, -4.769], [-3.854, 5.781, -4.769], [-3.854, 9.634, -4.769], [0.0, 1.927, -4.769], [0.0, 5.781, -4.769], [-5.781, 5.781, -3.406], [-5.781, 9.634, -3.406], [1.927, 5.781, -3.406], [-1.927, 5.781, -3.406], [-9.634, 9.634, -3.406], [1.927, 1.927, -3.406], [-5.781, 7.708, -2.044], [-5.781, 11.561, -2.044], [-1.927, 3.854, -2.044], [-1.927, 7.708, -2.044], [-9.634, 11.561, -2.044], [1.927, 3.854, -2.044], [0.0, 7.708, -0.681], [-3.854, 7.708, -0.681], [0.0, 0.0, -0.681], [0.0, 3.854, -0.681], [-3.854, 11.561, -0.681], [-7.708, 11.561, -0.681], [-3.854, 5.781, 0.681], [-3.854, 9.634, 0.681], [0.0, 1.927, 0.681], [0.0, 5.781, 0.681], [-7.708, 9.634, 0.681], [-7.708, 13.488, 0.681], [1.927, 5.781, 2.044], [-1.927, 5.781, 2.044], [-9.634, 9.634, 2.044], [1.927, 1.927, 2.044], [-5.781, 5.781, 2.044], [-5.781, 9.634, 2.044], [-1.927, 3.854, 3.406], [-1.927, 7.708, 3.406], [-9.634, 11.561, 3.406], [1.927, 3.854, 3.406], [-5.781, 7.708, 3.406], [-5.781, 11.561, 3.406], [0.0, 0.0, 4.769], [0.0, 3.854, 4.769], [-3.854, 11.561, 4.769], [-7.708, 11.561, 4.769], [0.0, 7.708, 4.769], [-3.854, 7.708, 4.769], [-0.021, 1.941, 6.123], [-0.002, 5.76, 6.156], [-7.712, 9.626, 6.132], [-7.708, 13.485, 6.121], [-3.838, 5.791, 6.123], [-3.847, 9.634, 6.143], [1.914, 2.009, 7.442], [-5.786, 13.446, 7.486], [-5.744, 5.833, 7.494], [-5.788, 9.559, 7.497], [1.929, 5.789, 7.525], [-1.938, 5.784, 7.53], [-9.727, 11.631, 8.743], [-1.893, 7.77, 8.801], [-5.784, 11.484, 8.81], [-1.912, 3.822, 8.898], [2.004, 3.851, 8.939], [-5.784, 7.702, 8.973], [-7.739, 11.688, 10.085], [-0.032, 7.404, 10.223], [-11.477, 11.571, 10.14], [-3.753, 7.923, 10.243], [-3.919, 11.347, 10.322], [-0.045, 3.672, 10.395], [-8.745, 9.694, 11.191], [-7.206, 13.666, 11.484], [-2.828, 6.086, 11.62], [-0.168, 1.609, 11.747], [-0.502, 5.596, 11.841], [-3.743, 9.605, 12.093], [2.116, 2.038, 12.507], [-4.091, 4.485, 12.604], [-7.93, 11.305, 12.647], [1.579, 5.268, 12.754], [-2.493, 7.85, 12.882], [-6.057, 9.71, 12.883], [-8.232, 8.314, 12.966], [-1.57, 3.552, 13.21], [-5.549, 6.957, 14.295], [2.532, 3.753, 14.242], [-7.112, 13.362, 14.396], [0.412, 5.744, 14.684], [-4.468, 9.896, 14.818], [-1.609, 7.657, 14.955], [-5.407, 11.966, 15.171], [-2.745, 5.099, 15.294], [-8.622, 11.059, 15.3], [0.034, 2.62, 15.239], [-11.059, 11.674, 16.45], [-3.6, 8.076, 16.623], [-9.074, 13.557, 16.519], [-6.185, 10.634, 16.92], [-8.108, 8.824, 17.002], [-5.119, 5.922, 16.864], [-2.378, 2.831, 17.007], [-0.471, 4.749, 17.063], [-3.75, 10.18, 18.342], [-6.792, 13.241, 18.228], [2.089, 4.232, 18.223], [-1.1, 7.279, 18.054], [-5.711, 8.254, 18.398], [-8.683, 11.298, 18.418], [0.152, 2.307, 18.402], [-2.835, 5.203, 18.547], [-3.243, 7.624, 19.857], [-5.192, 5.705, 19.842], [-6.3, 10.747, 19.833], [-8.223, 8.82, 19.853], [-9.116, 13.567, 20.0], [-11.012, 11.615, 20.015], [-0.406, 4.776, 19.888], [-2.351, 2.806, 19.852], [-5.689, 8.165, 21.263], [-8.669, 11.15, 21.671], [-0.058, 2.503, 21.506], [-2.735, 5.207, 21.546], [-3.835, 10.134, 21.183], [-6.733, 13.059, 21.427], [1.953, 4.388, 21.442], [-0.822, 7.155, 21.42]]}, "structure_relaxed_in_r2scan": {"lattice_angstrom": [[3.854, 3.854, 0.0], [-11.561, 11.561, 0.0], [-6.351, 2.981, 40.934]], "species": ["Pt", "Pt", "Pt", "Pt", "Pt", "Pt", "Pt", "Pt", "Pt", "Pt", "Pb", "Pb", "Pt", "Pt", "Pb", "Pt", "Pb", "Pt", "P", "P", "P", "Pt", "Pt", "P", "P", "P", "Pt", "Pt", "Pt", "Pt", "Ga", "Pt", "Ga", "Ga", "Ga", "Ga", "Ga", "P", "P", "P", "P", "P", "P", "Ga", "Ga", "Ga", "Ga", "Ga", "Ga", "P", "P", "P", "P", "P", "P", "Ga", "Ga", "Ga", "Ga", "Ga", "Ga", "P", "P", "P", "P", "P", "P", "Ga", "Ga", "Ga", "Ga", "Ga", "Ga", "P", "P", "P", "P", "P", "P", "Ga", "Ga", "Ga", "Ga", "Ga", "Ga", "P", "P", "P", "P", "P", "P", "Ga", "Ga", "Ga", "Ga", "Ga", "Ga", "P", "P", "P", "P", "P", "P", "Ga", "Ga", "Ga", "Ga", "Ga", "Ga", "P", "P", "P", "P", "P", "P", "Ga", "Ga", "Ga", "Ga", "Ga", "Ga", "P", "P", "P", "P", "P", "P", "Ga", "Ga", "P", "Ga", "Ga", "Ga", "P", "Pt", "P", "Pt", "Pt", "Pt", "Ga", "Pt", "Pt", "P", "P", "Ga", "Pt", "Pt", "Pb", "Pt", "Pt", "Pt", "Pt", "Pt", "P", "Pb", "Pb", "Pb", "Pt", "Pt", "Pt", "Pt", "Pt", "Pt", "Pt", "Pt", "Pb", "Pb", "Pb", "Pb", "Pt", "Pt", "Pt", "Pt", "Pt", "Pt", "Pt", "Pt", "Pt", "Pt", "Pt", "Pt", "Pb", "Pb", "Pb", "Pb", "Pt", "Pt", "Pt", "Pt"], "cartesian_positions_angstrom": [[-1.74, 5.635, -18.187], [-4.709, 8.67, -17.741], [-0.67, 0.842, -18.054], [1.177, 2.731, -18.092], [-6.649, 6.833, -17.925], [-3.686, 3.761, -17.998], [-9.381, 9.567, -17.674], [-7.532, 11.507, -17.594], [0.637, 5.119, -16.528], [-4.967, 11.038, -16.19], [-1.248, 3.171, -16.498], [-4.12, 6.212, -16.468], [-10.102, 11.914, -16.083], [-2.875, 9.149, -15.696], [2.725, 3.048, -15.846], [-1.396, 6.942, -15.804], [-7.36, 9.534, -15.575], [-6.861, 12.893, -15.333], [-4.395, 10.078, -14.17], [0.285, 5.878, -14.342], [0.935, 1.229, -13.981], [0.707, 3.554, -13.967], [-8.648, 11.486, -13.699], [-1.824, 5.781, -13.746], [-6.318, 13.673, -13.27], [-6.169, 6.341, -13.5], [-2.096, 3.522, -13.285], [-2.041, 7.958, -13.181], [-5.887, 11.44, -13.049], [-5.651, 8.464, -13.101], [2.422, 4.969, -12.904], [-11.113, 11.44, -11.872], [-0.122, 7.71, -11.618], [-7.746, 7.833, -11.588], [-0.231, 3.762, -11.595], [-7.681, 11.535, -11.362], [-3.783, 7.796, -11.482], [0.056, 1.769, -10.357], [-7.685, 13.609, -10.263], [-0.021, 5.738, -10.269], [-3.864, 5.792, -10.231], [-7.729, 9.624, -10.067], [-3.861, 9.738, -10.162], [-9.626, 13.518, -8.914], [1.968, 5.725, -8.955], [-1.923, 5.76, -8.867], [-9.697, 9.637, -8.798], [-5.776, 5.792, -8.84], [-5.765, 9.654, -8.791], [-1.92, 3.807, -7.545], [1.911, 3.854, -7.515], [-9.634, 11.6, -7.502], [-1.915, 7.696, -7.501], [-5.797, 11.573, -7.44], [-5.762, 7.708, -7.465], [-7.702, 7.711, -6.123], [-7.728, 11.561, -6.117], [0.017, 7.698, -6.15], [-3.834, 7.705, -6.126], [-0.007, 0.006, -6.148], [-0.011, 3.853, -6.148], [-7.708, 9.634, -4.769], [-7.708, 13.488, -4.769], [-3.854, 5.781, -4.769], [-3.854, 9.634, -4.769], [0.0, 1.927, -4.769], [0.0, 5.781, -4.769], [-5.781, 5.781, -3.406], [-5.781, 9.634, -3.406], [1.927, 5.781, -3.406], [-1.927, 5.781, -3.406], [-9.634, 9.634, -3.406], [1.927, 1.927, -3.406], [-5.781, 7.708, -2.044], [-5.781, 11.561, -2.044], [-1.927, 3.854, -2.044], [-1.927, 7.708, -2.044], [-9.634, 11.561, -2.044], [1.927, 3.854, -2.044], [0.0, 7.708, -0.681], [-3.854, 7.708, -0.681], [0.0, 0.0, -0.681], [0.0, 3.854, -0.681], [-3.854, 11.561, -0.681], [-7.708, 11.561, -0.681], [-3.854, 5.781, 0.681], [-3.854, 9.634, 0.681], [0.0, 1.927, 0.681], [0.0, 5.781, 0.681], [-7.708, 9.634, 0.681], [-7.708, 13.488, 0.681], [1.927, 5.781, 2.044], [-1.927, 5.781, 2.044], [-9.634, 9.634, 2.044], [1.927, 1.927, 2.044], [-5.781, 5.781, 2.044], [-5.781, 9.634, 2.044], [-1.927, 3.854, 3.406], [-1.927, 7.708, 3.406], [-9.634, 11.561, 3.406], [1.927, 3.854, 3.406], [-5.781, 7.708, 3.406], [-5.781, 11.561, 3.406], [0.0, 0.0, 4.769], [0.0, 3.854, 4.769], [-3.854, 11.561, 4.769], [-7.708, 11.561, 4.769], [0.0, 7.708, 4.769], [-3.854, 7.708, 4.769], [-0.014, 1.94, 6.126], [-0.006, 5.765, 6.148], [-7.717, 9.627, 6.138], [-7.708, 13.485, 6.118], [-3.843, 5.794, 6.129], [-3.852, 9.632, 6.145], [1.925, 1.985, 7.445], [-5.795, 13.441, 7.484], [-5.757, 5.832, 7.5], [-5.793, 9.552, 7.5], [1.924, 5.802, 7.504], [-1.939, 5.788, 7.524], [-9.727, 11.612, 8.778], [-1.873, 7.766, 8.806], [-5.821, 11.489, 8.804], [-1.926, 3.828, 8.89], [2.011, 3.854, 8.897], [-5.812, 7.698, 8.988], [-7.744, 11.695, 10.121], [-0.027, 7.402, 10.27], [-11.503, 11.603, 10.135], [-3.758, 7.884, 10.216], [-3.985, 11.407, 10.328], [-0.022, 3.759, 10.329], [-8.796, 9.663, 11.398], [-7.298, 13.698, 11.481], [-2.765, 6.073, 11.652], [-0.315, 1.676, 11.659], [-0.419, 5.561, 11.904], [-3.842, 9.576, 12.039], [1.999, 2.047, 12.407], [-4.085, 4.503, 12.636], [-7.654, 11.26, 12.62], [1.546, 5.2, 13.072], [-2.495, 7.928, 12.793], [-6.112, 9.351, 12.992], [-8.54, 8.091, 13.052], [-1.61, 3.528, 13.205], [-5.96, 7.585, 15.453], [2.521, 3.524, 14.291], [-7.044, 13.218, 14.507], [0.195, 6.092, 14.696], [-4.315, 9.72, 14.826], [-1.905, 8.084, 14.918], [-5.404, 11.776, 15.302], [-2.796, 5.316, 15.271], [-8.671, 10.999, 15.257], [-0.002, 2.592, 15.232], [-11.09, 11.619, 16.438], [-3.422, 7.816, 17.066], [-9.084, 13.464, 16.553], [-6.2, 10.614, 17.083], [-8.057, 8.764, 17.047], [-5.075, 5.689, 17.151], [-2.334, 2.859, 16.948], [-0.454, 4.755, 16.944], [-3.782, 10.126, 18.456], [-6.83, 13.239, 18.324], [2.083, 4.242, 18.198], [-0.856, 7.125, 18.385], [-5.752, 8.204, 18.689], [-8.731, 11.287, 18.442], [0.191, 2.273, 18.361], [-2.764, 5.24, 18.605], [-3.196, 7.62, 19.991], [-5.124, 5.658, 20.008], [-6.324, 10.754, 19.939], [-8.263, 8.848, 19.898], [-9.118, 13.623, 20.054], [-11.022, 11.678, 20.091], [-0.297, 4.703, 19.884], [-2.256, 2.78, 19.862], [-5.645, 8.135, 21.458], [-8.678, 11.199, 21.67], [-0.018, 2.514, 21.646], [-2.621, 5.167, 21.588], [-3.833, 10.138, 21.237], [-6.728, 13.096, 21.481], [1.981, 4.423, 21.534], [-0.715, 7.121, 21.649]]}}], "notes_on_the_results": {"notes": ["in cells 3 and 4 the two interfaces together are rich in the semiconductor's anions, as the search could choose among a face's endings and add atoms; a real contact with fewer to draw on could have another barrier", "in all of its cells the two crystals have mixed, so the interface isn't abrupt: the barrier there is that of the mixed layer found, and not of the contact's own crystal and face, and the interface energy includes the heat of that reaction, as far as this thin cell and short search let it go", "the search could add or remove atoms at the chemical potentials given, as if from a reservoir, and the interface energy includes what that gained; had the two crystals been their only source, with pure elements left over, the same cells would give −0.19 J/m², or less if those elements reacted in turn"]}, "run_times": ["structure search with the learned potential PET-MAD, 5 runs (132 to 189 atoms): 600 to 1,281 s each on 16 vCPUs (AMD EPYC).", "r²SCAN relaxation in our DFT code, 3 runs (132 to 173 atoms): 229 to 352 s each on 16 vCPUs (AMD EPYC).", "r²SCAN single point in our DFT code (132 atoms): 713 s on 16 vCPUs (AMD EPYC).", "r²SCAN single point in our DFT code, 2 runs (157 to 189 atoms): 154 to 179 s each on 60 vCPUs (AMD EPYC).", "r²SCAN single point in our DFT code (173 atoms): 241 s on 16 vCPUs (AMD EPYC).", "r²SCAN relaxation in our DFT code (189 atoms): 1,457 s on 60 vCPUs (AMD EPYC)."]}